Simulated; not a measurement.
{"formula": "Ba2Zn2Ga", "space_group": "C2/m", "property": "orbital make-up of the electronic states", "method": {"name": "r²SCAN, with Löwdin's projections of the states", "program": "our DFT code", "known_error": "In our tests on 61 crystals, our DFT code and VASP agreed within 0.05 eV on a centre and 1 point on a share nine times in ten, but another choice of orbitals often changes a share by 10 to 60% of itself, and typically moves a centre by 0.1 eV, or by 0.3 for an early metal's d and 0.7 for a metal's p."}, "notes": ["Our DFT code projects the states on free atoms' orbitals, made orthogonal by Löwdin's method, and our own script averages over energy, so counts and shares are approximate.", "A shell's centre is the mean energy of the middle 80% of its filled states, over all its element's atoms, and its marks are the means around their 10% and 90% points. Its count includes its share of the bonds, so a formally empty shell has one too.", "In our tests against measurement (in arXiv:1505.05245 and arXiv:2007.11150), r²SCAN put the d states of Zn and Cd 1.6 to 3.2 eV too high.", "Energies are from the Fermi level, and states are counted down to −17 eV. A shell may have gaps between its marks, so its centre is a mean and needn't be a level. Weight in a distant band can pull a mark far out, and the centre too.", "Densities of states are of both spins, and are converged to about 5%, except beside narrow peaks and in dips. Those at the Fermi level are averaged over about 0.1 eV, so beside a steep edge they take in its tail.", "The rest of the states lies in shells that aren't named, such as most elements' outer s, or in no orbital, as between the atoms. Most metals' empty p shells aren't projected on, so their neighbours' counts and shares take in part of that weight.", "The empty d shell of Ba is projected on for the shares, and not for the counts.", "The d shell of Ba is wide enough to take in part of the neighbours' states, so its weight at the Fermi level can be too high.", "These states are calculated without spin–orbit coupling, which would split Ba 5p."], "caution": "The crystal's structure or ground state is in some doubt; see the notes after the results.", "values": {"filled_shells": {"Ba 5p": {"electrons_per_atom": 6.0, "centre_eV": -14.05, "lower_mark_eV": -14.5, "upper_mark_eV": -13.7}, "Zn 3d": {"electrons_per_atom": 10.0, "centre_eV": -7.2, "lower_mark_eV": -7.5, "upper_mark_eV": -7.0}, "Ga 4s": {"electrons_per_atom": 1.7, "centre_eV": -5.72, "lower_mark_eV": -7.6, "upper_mark_eV": -2.5}, "Ga 4p": {"electrons_per_atom": 3.4, "centre_eV": -1.57, "lower_mark_eV": -5.8, "upper_mark_eV": -0.2}}, "states_at_the_fermi_level_per_eV_per_atom": 0.76, "mean_states_per_eV_per_atom_in_ranges_from_the_fermi_level": {"−1.5 to 0 eV": 0.63, "−0.3 to 0 eV": 0.79, "0 to 0.3 eV": 0.71, "0 to 1.5 eV": 0.57}, "shares_at_the_fermi_level_percent": {"Ba 5d": 49, "Ga 4p": 26, "Ga 4s": 1, "Zn 3d": 1, "the rest": 23}, "states_at_the_fermi_level_per_eV_per_atom_of_its_element": {"Ba 5d": 0.94, "Zn 3d": 0.01, "Ga 4s": 0.043, "Ga 4p": 0.98}}, "structure": {"cell": {"a": 11.268, "b": 5.09, "c": 11.416, "beta": 115.96}, "sites": [["Ba", "4i", 0.0929, 0, 0.3729], ["Ba", "4i", 0.3233, 0, 0.8415], ["Zn", "4i", 0.0996, 0, 0.9592], ["Zn", "4i", 0.4059, 0, 0.388], ["Ga", "4i", 0.3648, 0, 0.1493]], "relaxed_in": "r²SCAN", "starting_structure": "a calculated one from the Alexandria database"}, "ground_state": {"method": "r²SCAN", "program": "our DFT code", "energy_above_hull_meV_per_atom": 49, "magnetic_order": "ferromagnetic", "kind_of_order_is_decided_in_this_method": false}, "notes_on_the_results": {"notes": ["Within 1.5 eV of the Fermi level the density of states, per eV and atom and averaged over about 0.1 eV, is highest (0.78) at +1.35 eV. Within 1.5 eV of the Fermi level it is lowest (0.30) at +0.70 eV.", "The remaining notes are on the crystal's structure and ground state.", "The magnetic order is undecided, since no order with opposed spins was tried. DFT often gives a metal weak moments that the real one lacks, so this one's may not be real."]}, "run_times": {"this_property": ["Our DFT code, r²SCAN single point with density of states, 2 runs (10 atoms, 8×8×8 k-mesh, 15×15×15 k-mesh for the density of states, spin-polarised): 4.6 to 4.7 min each on 16 vCPUs (AMD EPYC).", "Of these, the runs added for the analysis of the shells (methods run: r²SCAN) used 73 vCPU-minutes.", "Of these, the runs added for the analysis of the Fermi level (methods run: r²SCAN) used 75 vCPU-minutes.", "A calculation may also rest on runs that weren't added for it."]}}